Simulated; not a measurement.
{"formula": "Y2RuZn16", "space_group": "R3m", "property": "Bader charges", "method": {"name": "r²SCAN, with Bader's analysis of the density", "program": "our DFT code", "known_error": "In our tests on over 100 crystals, our DFT code's and VASP's mean charges of an element differed by 0.01 e in the median, and by about 0.3 e at most, in perchlorates, where our DFT code's match a calculation with all the electrons."}, "notes": ["Sites are numbered by element in the order of the structure's list, and are given only where an element's atoms differ by 0.05 e or more.", "A Bader charge is not an oxidation state: in a salt it's usually smaller, and in an alloy it also counts how the atoms share the space.", "Our own script averages the atoms' charges, and gives any maximum of the density on a bond between two like atoms of a non-metal or metalloid to those atoms.", "Electrons between the atoms, as in an electride, count as an atom's unless the density has a maximum there."], "structure": {"cell": {"a": 8.873, "c": 12.902}, "sites": [["Y", "3a", 0, 0, 0], ["Y", "3a", 0, 0, 0.335], ["Ru", "3a", 0, 0, 0.5618], ["Zn", "3a", 0, 0, 0.762], ["Zn", "9b", 0.1637, 0.8363, 0.4923], ["Zn", "9b", 0.166, 0.834, 0.1432], ["Zn", "9b", 0.1725, 0.8275, 0.8427], ["Zn", "18c", 0.0465, 0.3794, 0.3244]], "relaxed_in": "r²SCAN", "starting_structure": "a calculated one from the Alexandria database"}, "values": {"mean_charges_e": {"Y": 1.65, "Ru": -0.75, "Zn": -0.16}, "charges_of_unlike_sites_e": {"Zn1": -0.01, "Zn2": -0.11, "Zn3": -0.18, "Zn4": -0.24, "Zn5": -0.16}, "mean_basin_volumes_Å3": {"Y": 16.4, "Ru": 18.6, "Zn": 15.1}}, "ground_state": {"method": "r²SCAN", "program": "our DFT code", "energy_above_hull_meV_per_atom": 15, "magnetic_order": "none"}, "run_times": {"this_property": ["Our DFT code, r²SCAN single point with Bader charges (19 atoms, 400 k-points): 40 s on 16 vCPUs (AMD EPYC)."]}}